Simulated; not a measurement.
{"formula": "Ca2Ni3Ge5", "space_group": "Ibam", "property": "electric field gradients and quadrupole couplings", "method": {"name": "r²SCAN", "program": "our DFT code", "known_error": "In our tests on 74 crystals, 83 quadrupole couplings of various elements lay typically 10% from the measured ones, and within 25% four times in five, though small ones can be far off."}, "notes": ["The gradients are for atoms at rest. Vzz is the tensor's principal value of largest size. A coupling is the size of eQVzz/h, for the isotope's tabulated quadrupole moment Q (Stone, IAEA, INDC(NDS)-0833, 2021). A site's number counts its element's sites in the structure's order."], "caution": "Some of these results are doubtful; see the notes after them.", "values": {"sites": {"Ca": {"Vzz_1e21_V_per_m2": 0.65, "asymmetry": 0.65, "Vzz_axis": "at 63° to its shortest bond (to Ge)", "isotope": "43Ca", "quadrupole_coupling_size_MHz": 0.638, "highest_NQR_line_MHz": 0.131}, "Ni1": {"Vzz_1e21_V_per_m2": -1.19, "asymmetry": 0.29, "isotope": "61Ni", "quadrupole_coupling_size_MHz": 4.68, "highest_NQR_line_MHz": 2.37}, "Ni2": {"Vzz_1e21_V_per_m2": -2.77, "asymmetry": 0.16, "isotope": "61Ni", "quadrupole_coupling_size_MHz": 10.8, "highest_NQR_line_MHz": 5.44}, "Ge1": {"Vzz_1e21_V_per_m2": 4.92, "asymmetry": 0.28, "isotope": "73Ge", "quadrupole_coupling_size_MHz": 23.3, "highest_NQR_line_MHz": 3.86}, "Ge2": {"Vzz_1e21_V_per_m2": -9.19, "asymmetry": 0.62, "isotope": "73Ge", "quadrupole_coupling_size_MHz": 43.5, "highest_NQR_line_MHz": 7.02}, "Ge3": {"Vzz_1e21_V_per_m2": -11.5, "asymmetry": 0.07, "isotope": "73Ge", "quadrupole_coupling_size_MHz": 54.3, "highest_NQR_line_MHz": 9.04}}}, "structure": {"cell": {"a": 9.87, "b": 11.619, "c": 5.811}, "sites": [["Ca", "8j", 0.2356, 0.3646, 0], ["Ni", "4a", 0, 0, 0.25], ["Ni", "8j", 0.1095, 0.635, 0], ["Ge", "4b", 0.5, 0, 0.25], ["Ge", "8g", 0, 0.2317, 0.25], ["Ge", "8j", 0.1574, 0.0989, 0]], "relaxed_in": "r²SCAN", "starting_structure": "a guess, made by putting other elements into another crystal's structure, and relaxing or resizing it with learned potentials"}, "ground_state": {"method": "r²SCAN", "program": "our DFT code", "energy_above_hull_meV_per_atom": 0, "magnetic_order": "none"}, "notes_on_the_results": {"notes": ["The gradient at Ni1 and Ni2 is less sure than the known error says. In our repeats of gradients over 0.3 × 10²¹ V/m² that passed our other checks, our DFT code's and VASP's sizes differed by over a quarter at 17 of 48 sites of Ni and 12 of 44 of Ir, against 4% of all others.", "At Ni1, Ni2, Ge1, Ge2 and Ge3, a coarser mesh of k-points may change the gradient by up to a quarter, or by 0.04 × 10²¹ V/m² where it is small."]}, "run_times": {"this_property": ["Our DFT code, r²SCAN single point with electric field gradients, 2 runs (20 atoms): 26 s (288 k-points) and 28 s (576 k-points) on 16 vCPUs (AMD EPYC)."]}}